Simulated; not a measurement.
{"material": "amorphous SiO₂/largely crystalline HfO₂ with an oxide layer of 75% Dy and 25% Ce", "family": "dipole layers between amorphous silica and largely crystalline hafnia", "design": {"dopant": "Ce", "codopant": "Dy", "share": 75}, "added_cations_1e14_per_cm2": {"Ce": 1.81, "Dy": 5.44}, "method": "Learned potentials made this structure. NEP89 quenched the two films, and PET-MAD relaxed them, and then, with every mass set to 25 u, melted the middle of the stack at 5000 K, held it at 3200 K for 4.5 ps, cooled it to 1400 K in 9 ps and then to 100 K, and relaxed it. r²SCAN in our DFT code at 500 eV (PAW, Γ point, dipole correction) then relaxed it for up to 12 steps, towards 0.12 eV/Å. Atoms tagged 0 stayed where the potentials put them, and those tagged 2 moved as one body. The undoped stacks' and crystalline oxides' values were calculated beforehand in our DFT code, with the same PAW files. A threshold shift is the vacuum step of a blank, which is the same stack with a layer of HfO₂, less this stack's. The learned potential is poor for open 4f shells, so it melted Y in place of Dy, and only the DFT relaxation tells the two apart. There Dy is trivalent, with its 4f electrons held in the core, so their levels are left out of the gap.", "check_against_measurements": "This method missed its check: for six elements, differences between mean shifts were 0.32 V off, where 0.25 was allowed and predicting no change gives 0.44. That supports a large change's direction, and not its size. The other quantities are unchecked. No measured shift was compared for Ce. Measured with Dy alone, in other stacks: about −0.25 V from a 1 nm cap, of which an unknown share reached the interface (Van Elshocht et al., Journal of Vacuum Science and Technology B 27, 209, 2009).", "limits": "There is no silicon channel, gate metal or fixed charge, and the layer was put at the interface by hand. The potentials have no explicit long-range electrostatics. PET-MAD's energies favour large dipoles more than r²SCAN's do, so it probably exaggerates differences between layers. The slab's free faces can set its gap. The melt's height is fixed by an assumed volume for each oxide, which the added thickness mostly repeats.", "note": "This is one small glass. Its step scatters from glass to glass by 0.6 to 1.2 V, depending on the layer, so only the mean of many is a prediction. A state's shares are as our DFT code divides it among the atoms, and another division would give other shares.", "caution": "Some of these results are doubtful; see the notes after them.", "zero_of_the_shifts": "The blank only adds HfO₂ to HfO₂, which should shift nothing, yet its vacuum step lies 0.26 ± 0.05 V from that of the stack with no layer, for an unknown cause. So the zero of these shifts is unsure by about that much, and those from the blank were mostly more negative than the measured ones.", "threshold_shift_of_all_cells_V": {"mean": -0.515, "standard_error": 0.065, "cells": 123, "mean_from_the_stack_with_no_layer": -0.246}, "r2SCAN": {"vacuum_step_hafnia_less_silica_eV": 0.131, "slab_gap_eV": 1.696, "highest_filled_state_shares": {"Si": 0.01, "O": 0.95, "Hf": 0.02, "Dy": 0.01, "Ce": 0.01}, "lowest_empty_state_shares": {"Si": 0.0, "O": 0.03, "Hf": 0.0, "Dy": 0.0, "Ce": 0.97}, "threshold_shift_V": -2.436, "largest_force_left_eV_per_angstrom": 0.234, "dopants": {"Ce": {"effective_coordination_number": 3.88, "oxygen_bond_angstrom": 2.14, "share_of_its_oxygens_on_Si": 0.38, "share_of_its_oxygens_on_Hf": 0.25}, "Dy": {"effective_coordination_number": 5.04, "oxygen_bond_angstrom": 2.246, "share_of_its_oxygens_on_Si": 0.4, "share_of_its_oxygens_on_Hf": 0.48}}, "Si_O_Si_bridges": 42, "oxygens_on_one_Si": 12, "O_O_bonds": 0}, "structure_from_the_learned_potentials": {"cell_angstrom": [10.5, 10.5, 29.0], "elements": "Si O Si Si Si O O Si O O Si O O O O O Si O Si O O O O Si O Si Si O O O O Si O O O Si Si Si O O O Si Si Si Si O Si O O O O O O Si O O Si O O O O O O O O O Si O O Si O O Hf Hf O O O O Hf O Hf O O O O O O O Hf O O O O Hf Hf O O O Hf Hf O O Hf Hf O O O Hf O O O O O O O Hf Hf O Hf O O O O O O O O Hf O Hf O Hf Hf O O Hf O Hf O Hf O Hf Hf O O O O O Dy Dy Dy O O Dy O O O O Dy Ce Ce Dy O O O", "tags": "000101000001100001110101011000110100001110110110101011000011010011101011212221211122111211212222122122212211221122212211112211121211211221221111111111111111111111111", "positions_angstrom": [[4.517, 4.554, 6.059], [3.075, 4.313, 6.752], [4.161, 9.939, 6.076], [5.417, 0.716, 11.263], [8.043, 7.101, 6.142], [4.126, 0.685, 10.155], [4.951, 3.144, 5.402], [3.866, 0.668, 8.557], [1.1, 3.578, 8.419], [8.564, 9.489, 8.507], [5.426, 1.963, 6.419], [0.2, 7.962, 12.654], [10.442, 8.086, 9.986], [9.339, 2.092, 8.147], [1.422, 2.11, 6.312], [8.844, 5.83, 5.545], [1.598, 0.598, 6.892], [4.553, 7.666, 11.266], [2.461, 4.554, 13.176], [6.61, 0.5, 10.094], [9.036, 8.365, 6.204], [5.526, 2.173, 12.053], [6.899, 2.22, 6.985], [6.716, 5.888, 13.434], [2.257, 0.732, 8.371], [5.144, 3.028, 13.431], [7.722, 9.816, 9.978], [7.51, 6.721, 7.639], [4.508, 1.939, 7.773], [8.569, 0.456, 6.25], [2.73, 8.525, 13.032], [1.23, 9.21, 13.035], [5.689, 4.797, 7.166], [5.802, 6.943, 14.291], [2.621, 10.382, 5.856], [6.006, 6.187, 7.938], [9.541, 4.578, 6.26], [8.461, 1.982, 6.766], [1.995, 7.013, 10.999], [5.778, 6.162, 9.512], [8.927, 10.366, 10.916], [9.264, 9.726, 7.04], [4.491, 1.409, 16.012], [3.198, 7.277, 12.053], [1.624, 3.633, 6.866], [10.084, 5.764, 11.337], [10.39, 4.205, 11.716], [5.227, 0.574, 5.604], [6.965, 8.418, 10.268], [0.638, 4.596, 6.001], [3.369, 5.903, 12.872], [5.017, 7.252, 7.217], [4.954, 10.376, 15.9], [6.017, 7.192, 10.755], [9.304, 4.631, 7.894], [4.519, 5.859, 5.068], [5.155, 7.275, 5.591], [0.322, 10.137, 7.085], [1.044, 10.364, 11.889], [1.504, 4.101, 11.917], [6.736, 7.377, 5.207], [9.746, 1.772, 14.921], [4.384, 8.617, 5.169], [4.37, 9.854, 7.715], [8.206, 5.958, 14.062], [9.897, 3.368, 10.362], [0.375, 7.164, 11.219], [8.979, 3.137, 5.744], [6.062, 4.382, 13.504], [10.008, 3.449, 8.779], [1.526, 4.916, 14.422], [6.785, 6.378, 11.891], [3.71, 2.838, 22.412], [1.971, 6.391, 19.821], [8.953, 1.427, 21.927], [3.712, 1.466, 23.886], [1.963, 3.956, 22.11], [10.176, 9.902, 16.869], [0.211, 2.841, 22.407], [7.068, 2.318, 20.066], [5.252, 1.147, 19.636], [5.705, 7.222, 18.231], [5.458, 1.427, 21.926], [3.708, 6.726, 23.857], [1.874, 5.035, 18.189], [0.224, 7.834, 20.307], [0.208, 0.09, 19.846], [1.965, 9.213, 22.098], [5.543, 6.134, 19.878], [5.552, 4.536, 18.454], [7.21, 4.286, 23.931], [1.871, 2.416, 18.267], [3.707, 4.284, 23.932], [0.213, 8.096, 22.378], [5.458, 5.434, 23.496], [8.959, 3.953, 22.115], [0.264, 3.577, 16.543], [3.716, 9.522, 23.916], [8.963, 0.171, 23.504], [0.287, 9.049, 18.539], [5.458, 3.954, 22.12], [0.212, 4.286, 23.925], [7.213, 8.092, 22.382], [3.617, 3.816, 18.272], [0.21, 6.726, 23.85], [5.456, 6.681, 21.904], [3.779, 2.552, 20.124], [9.05, 6.475, 19.809], [5.468, 9.21, 22.101], [1.962, 6.686, 21.9], [8.17, 9.887, 13.98], [7.231, 7.76, 20.237], [7.208, 1.468, 23.888], [0.214, 9.524, 23.916], [0.212, 1.467, 23.877], [8.973, 1.294, 19.852], [3.714, 8.093, 22.38], [7.208, 6.726, 23.859], [7.521, 3.933, 18.321], [3.693, 7.778, 20.065], [2.124, 10.177, 18.118], [0.263, 5.29, 20.143], [8.954, 6.682, 21.901], [7.217, 9.523, 23.922], [3.671, 5.221, 19.898], [0.624, 9.854, 14.377], [8.03, 10.323, 19.085], [1.962, 5.434, 23.489], [9.056, 2.515, 18.286], [7.208, 2.84, 22.413], [0.237, 2.579, 20.311], [7.172, 8.728, 18.274], [8.96, 5.434, 23.491], [1.729, 7.628, 18.201], [9.088, 7.834, 18.277], [5.465, 0.172, 23.505], [1.966, 1.43, 21.925], [0.247, 3.825, 18.626], [8.963, 9.211, 22.099], [1.966, 0.172, 23.502], [3.673, 0.027, 20.13], [2.024, 1.094, 19.8], [3.71, 8.815, 18.244], [9.172, 5.109, 18.24], [4.79, 1.99, 17.633], [5.37, 2.212, 14.829], [5.472, 9.893, 18.547], [9.596, 3.528, 12.926], [6.011, 9.269, 14.42], [2.081, 6.191, 16.248], [5.565, 6.011, 16.361], [7.352, 4.541, 16.441], [7.382, 5.201, 19.995], [0.309, 10.103, 9.927], [5.473, 10.118, 12.411], [2.93, 1.602, 15.734], [3.806, 4.758, 16.485], [10.389, 6.572, 15.793], [0.959, 1.248, 16.313], [9.37, 0.917, 13.233], [9.562, 4.624, 15.192], [9.335, 8.478, 15.421], [3.575, 3.399, 13.33], [7.272, 8.487, 16.268], [3.767, 7.646, 16.598]]}, "structure_after_r2SCAN": {"cell_angstrom": [10.5, 10.5, 29.0], "elements": "Si O Si Si Si O O Si O O Si O O O O O Si O Si O O O O Si O Si Si O O O O Si O O O Si Si Si O O O Si Si Si Si O Si O O O O O O Si O O Si O O O O O O O O O Si O O Si O O Hf Hf O O O O Hf O Hf O O O O O O O Hf O O O O Hf Hf O O O Hf Hf O O Hf Hf O O O Hf O O O O O O O Hf Hf O Hf O O O O O O O O Hf O Hf O Hf Hf O O Hf O Hf O Hf O Hf Hf O O O O O Dy Dy Dy O O Dy O O O O Dy Ce Ce Dy O O O", "tags": "000101000001100001110101011000110100001110110110101011000011010011101011212221211122111211212222122122212211221122212211112211121211211221221111111111111111111111111", "positions_angstrom": [[4.517, 4.554, 6.059], [3.075, 4.313, 6.752], [4.161, 9.939, 6.076], [5.545, 0.588, 11.151], [8.043, 7.101, 6.142], [4.224, 0.656, 10.118], [4.951, 3.144, 5.402], [3.866, 0.668, 8.557], [1.1, 3.578, 8.419], [8.564, 9.489, 8.507], [5.426, 1.963, 6.419], [0.384, 7.994, 12.638], [10.517, 7.812, 9.957], [9.339, 2.092, 8.147], [1.422, 2.11, 6.312], [8.844, 5.83, 5.545], [1.598, 0.598, 6.892], [4.765, 7.423, 11.443], [2.612, 4.232, 13.014], [6.724, 0.359, 9.993], [9.036, 8.365, 6.204], [5.837, 2.03, 11.878], [6.899, 2.22, 6.985], [6.976, 5.644, 13.255], [2.257, 0.732, 8.371], [5.397, 2.817, 13.253], [7.815, 9.679, 10.004], [7.51, 6.721, 7.639], [4.508, 1.939, 7.773], [8.569, 0.456, 6.25], [2.923, 8.373, 13.1], [1.532, 9.229, 12.802], [5.689, 4.797, 7.166], [5.915, 6.615, 14.001], [2.621, 10.382, 5.856], [6.006, 6.187, 7.938], [9.541, 4.578, 6.26], [8.461, 1.982, 6.766], [2.163, 6.917, 11.037], [5.761, 6.091, 9.494], [9.071, 10.177, 10.904], [9.264, 9.726, 7.04], [4.659, 1.079, 15.709], [3.343, 7.1, 12.138], [1.624, 3.633, 6.866], [10.31, 5.648, 11.576], [10.548, 4.041, 11.716], [5.227, 0.574, 5.604], [7.078, 8.272, 10.291], [0.638, 4.596, 6.001], [3.362, 5.714, 12.957], [5.017, 7.252, 7.217], [5.041, 10.039, 15.556], [6.172, 7.013, 10.764], [9.304, 4.631, 7.894], [4.519, 5.859, 5.068], [5.155, 7.275, 5.591], [0.322, 10.137, 7.085], [1.62, 9.998, 11.378], [1.673, 3.84, 11.717], [6.736, 7.377, 5.207], [9.488, 1.462, 14.946], [4.384, 8.617, 5.169], [4.37, 9.854, 7.715], [8.4, 5.85, 13.988], [9.878, 3.392, 10.348], [0.542, 7.05, 11.266], [8.979, 3.137, 5.744], [6.38, 4.119, 13.374], [10.008, 3.449, 8.779], [1.648, 4.361, 14.264], [7.079, 6.086, 11.697], [3.93, 2.304, 22.022], [2.176, 5.897, 19.446], [9.174, 0.893, 21.537], [3.933, 0.931, 23.497], [2.183, 3.422, 21.72], [10.437, 9.297, 16.314], [0.432, 2.307, 22.018], [7.283, 1.925, 19.73], [5.507, 0.615, 19.274], [5.86, 6.757, 17.902], [5.679, 0.893, 21.536], [3.928, 6.191, 23.468], [2.073, 4.552, 17.821], [0.458, 7.342, 19.879], [0.34, -0.408, 19.287], [2.186, 8.678, 21.708], [5.717, 5.625, 19.52], [5.756, 4.063, 18.117], [7.431, 3.752, 23.541], [2.107, 1.937, 17.954], [3.928, 3.749, 23.542], [0.434, 7.562, 21.988], [5.679, 4.9, 23.106], [9.179, 3.419, 21.726], [0.513, 3.025, 16.256], [3.937, 8.988, 23.526], [9.184, -0.363, 23.114], [0.522, 8.523, 18.035], [5.679, 3.419, 21.73], [0.433, 3.752, 23.535], [7.434, 7.558, 21.993], [3.82, 3.329, 17.926], [0.43, 6.191, 23.46], [5.676, 6.146, 21.514], [4.017, 2.014, 19.756], [9.275, 5.998, 19.415], [5.688, 8.676, 21.711], [2.183, 6.151, 21.51], [8.236, 9.471, 13.768], [7.439, 7.264, 19.862], [7.428, 0.934, 23.498], [0.435, 8.989, 23.526], [0.433, 0.933, 23.488], [9.154, 0.79, 19.48], [3.935, 7.559, 21.99], [7.428, 6.192, 23.469], [7.71, 3.444, 18.032], [3.908, 7.253, 19.702], [2.323, 9.712, 17.687], [0.464, 4.788, 19.785], [9.175, 6.148, 21.511], [7.438, 8.988, 23.532], [3.856, 4.695, 19.55], [0.924, 10.247, 13.886], [7.925, 9.942, 18.871], [2.182, 4.9, 23.099], [9.247, 2.029, 17.94], [7.428, 2.305, 22.023], [0.453, 2.04, 19.943], [7.307, 8.259, 17.983], [9.181, 4.899, 23.101], [1.993, 7.132, 17.806], [9.244, 7.417, 17.907], [5.686, -0.363, 23.115], [2.187, 0.895, 21.535], [0.47, 3.314, 18.302], [9.183, 8.676, 21.709], [2.186, -0.363, 23.112], [3.883, -0.5, 19.708], [2.232, 0.571, 19.417], [3.9, 8.335, 17.869], [9.401, 4.617, 17.841], [5.038, 1.56, 17.307], [5.585, 1.929, 14.596], [5.615, 9.412, 18.091], [9.784, 3.272, 12.893], [6.073, 8.876, 14.174], [2.333, 5.753, 15.913], [5.777, 5.597, 16.038], [7.557, 4.091, 16.136], [7.61, 4.743, 19.619], [0.381, 9.836, 9.76], [5.588, 9.969, 12.264], [3.119, 1.365, 15.435], [4.047, 4.332, 16.161], [10.617, 6.124, 15.574], [1.146, 0.818, 15.957], [9.254, 0.708, 13.229], [9.696, 4.204, 15.126], [9.324, 7.836, 15.038], [3.85, 3.204, 13.027], [7.358, 8.0, 15.968], [4.007, 7.238, 16.18]]}, "notes_on_the_results": {"known_limit": "Where our DFT code holds a lanthanide's 4f shell in the core, it uses pslibrary's PAW files with an added f projector. That projector was set by agreement with VASP, so a repeat in VASP isn't wholly independent. "}, "run_times": ["melt and quench of 2 cells with the learned potential PET-MAD, 64 runs (165 atoms): 2,135 to 6,013 s each on 4 vCPUs (AMD EPYC, Intel Xeon).", "r²SCAN relaxation in our DFT code, 128 runs (165 atoms): 300 to 4,334 s each on 16 vCPUs (AMD EPYC, Intel Xeon).", "HSE06 single point in our DFT code, 4 runs (165 atoms): 596 to 1,143 s each on 16 vCPUs (AMD EPYC, Intel Xeon)."]}